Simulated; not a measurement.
{"formula": "KNiAs", "space_group": "C2/m", "property": "plasma frequency and Fermi velocity", "method": {"name": "r²SCAN+rVV10", "program": "The DFT code and BoltzTraP2 26.3.1", "known_error": "In our tests on 28 metals, its plasma frequencies missed the measured ones by 13% in the median and were mostly too high, most of all in the magnets Fe and FeSn, at 1.7 and 2.6 times the measured."}, "notes": ["BoltzTraP2 interpolated the bands from 1171 irreducible k-points. The sums over the Fermi surface are at 300 K, without spin–orbit coupling. The plasma frequency is Drude's, unscreened. All electrons are taken to have one mean free path λ, which isn't calculated. Correlations that make electrons heavier are left out."], "values": {"plasma_frequency_eV": 2.03, "rms_fermi_velocity_1e5_m_per_s": 2.68, "resistivity_times_mean_free_path_1e-16_ohm_m2": 35.1, "lowest_plasma_frequency_eV": 1.37, "highest_plasma_frequency_eV": 2.74, "resistivity_times_mean_free_path_along_best_axis_1e-16_ohm_m2": 23.1, "resistivity_times_mean_free_path_along_worst_axis_1e-16_ohm_m2": 55.0}, "structure": {"cell": {"a": 12.395, "b": 4.061, "c": 6.09, "beta": 106.81}, "sites": [["K", "4i", 0.1022, 0, 0.3062], ["Ni", "4i", 0.2085, 0, 0.888], ["As", "4i", 0.3706, 0, 0.1846]], "relaxed_in": "r²SCAN+rVV10", "starting_structure": "a calculated one from the Alexandria database"}, "ground_state": {"method": "r²SCAN+rVV10", "program": "dft", "energy_above_hull_meV_per_atom": 26, "magnetic_order": "none"}, "notes_on_the_results": {"notes": ["The plasma frequency is 2.74 eV along b, 1.72 at 2° from the normal to the bc plane and 1.37 at 2° from c, with a root mean square of 2.03. On their own k-mesh, these sums have 0.54 states per eV and atom at the Fermi level.", "The resistivity times λ is 23.1 × 10⁻¹⁶ Ω m² along b, 42.0 normal to the bc plane and 55.0 along c, with a harmonic mean of 35.1."]}, "run_times": {"this_property": ["r²SCAN+rVV10 single point with band energies, 5 runs (6 atoms, 336 k-points): from 10 s (bands at 320 k-points) to 32 s (bands at 164 k-points) on 16 vCPUs (Intel Xeon), summing to 1.8 min.", "BoltzTraP2, band interpolation and Boltzmann transport, 3 runs (6 atoms, 3 bands): from 2 s (164 irreducible k-points) to 6 s (1,171 irreducible k-points) on 4 vCPUs (Intel Xeon), summing to 11 s.", "Together these used 30 vCPU-minutes."]}}